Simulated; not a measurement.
{"material": "TiN(001) on MoC(10−11) (tungsten carbide structure)", "family": "metal films on conducting carbides and nitrides", "design": {"metal": "TiN(001)", "substrate": "MoC(10-11)"}, "interface": "TiN(001) on MoC(10−11) (tungsten carbide structure)", "metal_structure": "rock salt", "model": "A clean film on a clean face, at 0 K. It is strained to a common cell with at least six of its atoms to a layer, and never to a smaller one or a multiple of that, even where the two lattices match, so it usually meets the face at many different sites. The work of adhesion is the work to part them, or twice the metal's surface energy if that is less. The contact angle follows from it by the Young–Dupré equation.", "method": "r²SCAN+rVV10 with PAW at 450 eV, in the DFT code. The learned potential PET-MAD searched for the face's reconstruction and the film's placing, and DFT relaxed the lowest that it found, with the ceramic's lower half held and the film's outer layers rigid. There is no dipole correction. Each material's crystal and surface energy, and an insulator's band edges, were calculated once beforehand, and aren't among this design's timed runs.", "check_against_measurements": {"summary": "The work of adhesion was compared with published wetting, mostly read at second hand (Samsonov 1980, Xiao 1996, Nicholas 1998, Frage 2002, and others). Nearly all is of liquid drops, whose works were divided by 0.78, the median ratio of the liquids' measured tensions to the calculated surface energies. Only six pairs on these crystals were scored, too few for a verdict. Changes between Ag, Cu, Co and Ni on TiN were 0.89 J/m² off, against 1.68 for predicting none. The one change of substrate was 2.7 J/m² off, against a single doubtful angle for Co on ZrN, so the least change is supported only for a change of metal. On TiN and TiC, Ag, Cu, Co and Sn came out 0.5 to 1.2 J/m² too high. Pairs that reacted in the laboratory or were disputed were left out, though some are allowed here, such as Co on TiC. The angle was not scored, and the height is unchecked. Those six are all on the rock salt structure. Two that were found later, Cu on Mo₂C and Ag on Ti₂SnC, were missed by 0.1 and 0.2 J/m². The second was calculated to wet fully, so its value is just twice silver's surface energy. The other structures are unchecked, as are films of Sb, Bi and compounds.", "properties": {"work of adhesion": {"bar": "missed, with an error in a change of 1.30 J/m² where at most 0.45 was allowed, on 4 independent changes where 8 were needed", "least_change_taken_as_resolved": "1.5 J/m²"}}}, "warnings": ["The film is perfectly ordered, and none of its elements is let gather at a face. Its contact angle is only formal."], "work_of_adhesion_J_per_m2": 2.31, "work_to_part_J_per_m2": 2.31, "work_to_part_before_sides_relax_J_per_m2": 3.47, "work_to_part_by_PET_MAD_J_per_m2": 1.51, "given_back_as_sides_relax_J_per_m2": {"film": 0.95, "ceramic": 0.2}, "contact_angle_degrees": 73, "metal_surface_energy_J_per_m2": 1.78, "ceramic_surface_energy_mean_of_both_faces_J_per_m2": 3.87, "first_layer_above_highest_ceramic_atom_angstrom": 2.2, "first_layer_to_nearest_ceramic_atom": {"N–C": {"least_angstrom": 2.77, "mean_angstrom": 2.91, "film_atoms": 10, "film_atoms_near_the_least": 9, "near_means_within_angstrom": 0.35}, "N–Mo": {"least_angstrom": 2.23, "mean_angstrom": 2.65, "film_atoms": 10, "film_atoms_near_the_least": 6, "near_means_within_angstrom": 0.35}, "Ti–C": {"least_angstrom": 2.29, "mean_angstrom": 2.77, "film_atoms": 10, "film_atoms_near_the_least": 3, "near_means_within_angstrom": 0.35}, "Ti–Mo": {"least_angstrom": 2.59, "mean_angstrom": 2.67, "film_atoms": 10, "film_atoms_near_the_least": 9, "near_means_within_angstrom": 0.35}}, "in_the_top_angstrom_of_a_cell_of_the_bare_face": "1 Mo and 1 C", "area_angstrom2": 87.8, "film_principal_strains": [0.0205, -0.0363], "angle_as_laid_between_film_shortest_in_plane_bond_and_face_shortest_repeat_degrees": 5.1, "k_mesh": [5, 2, 1], "crystals": ["MoC is indexed in P-6m2, with a = 2.906 Å, c = 2.815 Å, as DFT relaxed it. It started from the Materials Project's entry mp-2305, which PET-MAD relaxed first."], "structure_relaxed_by_PET_MAD": {"cell_angstrom": [[-5.089, 2.712, 0.0], [-6.919, -13.56, 0.0], [0.0, 0.0, 27.425]], "elements": ["C", "C", "C", "C", "C", "C", "C", "C", "Mo", "Mo", "Mo", "Mo", "Mo", "Mo", "Mo", "Mo", "C", "C", "C", "C", "C", "C", "C", "C", "Mo", "Mo", "Mo", "Mo", "Mo", "Mo", "Mo", "Mo", "C", "C", "C", "C", "C", "C", "C", "C", "Mo", "Mo", "Mo", "Mo", "Mo", "Mo", "Mo", "Mo", "C", "C", "C", "C", "C", "C", "C", "C", "Mo", "Mo", "Mo", "Mo", "Mo", "Mo", "Mo", "Mo", "C", "C", "C", "C", "C", "C", "C", "C", "Mo", "Mo", "Mo", "Mo", "Mo", "Mo", "Mo", "Mo", "Ti", "Ti", "Ti", "Ti", "Ti", "Ti", "Ti", "Ti", "Ti", "Ti", "N", "N", "N", "N", "N", "N", "N", "N", "N", "N", "Ti", "Ti", "Ti", "Ti", "Ti", "Ti", "Ti", "Ti", "Ti", "Ti", "N", "N", "N", "N", "N", "N", "N", "N", "N", "N", "Ti", "Ti", "Ti", "Ti", "Ti", "Ti", "Ti", "Ti", "Ti", "Ti", "N", "N", "N", "N", "N", "N", "N", "N", "N", "N", "Ti", "Ti", "Ti", "Ti", "Ti", "Ti", "Ti", "Ti", "Ti", "Ti", "N", "N", "N", "N", "N", "N", "N", "N", "N", "N"], "positions_angstrom": [[-11.004, -10.462, 5.5], [-8.002, -7.75, 5.5], [-6.959, -10.462, 5.5], [-3.956, -7.75, 5.5], [-6.044, -2.326, 5.5], [-5.0, -5.038, 5.5], [-3.042, 0.386, 5.5], [-1.998, -2.326, 5.5], [-8.837, -9.628, 5.746], [-5.834, -6.916, 5.746], [-9.88, -6.916, 5.746], [-6.878, -4.204, 5.746], [-3.876, -1.492, 5.746], [-2.832, -4.204, 5.746], [-7.793, -12.341, 5.746], [-4.92, 1.22, 5.746], [-9.83, -8.454, 7.317], [-6.828, -5.742, 7.317], [-5.784, -8.454, 7.317], [-7.872, -3.03, 7.317], [-4.869, -0.317, 7.317], [-3.826, -3.03, 7.317], [-8.786, -11.166, 7.317], [-0.824, -0.317, 7.317], [-10.831, -10.396, 7.6], [-7.828, -7.683, 7.6], [-6.785, -10.396, 7.6], [-8.872, -4.971, 7.6], [-5.87, -2.259, 7.6], [-4.826, -4.971, 7.6], [-2.868, 0.453, 7.6], [-1.824, -2.259, 7.6], [-6.726, -11.929, 9.179], [-8.813, -6.505, 9.179], [-7.77, -9.217, 9.179], [-4.767, -6.505, 9.179], [-6.855, -1.081, 9.179], [-5.811, -3.793, 9.179], [-3.852, 1.631, 9.179], [-2.809, -1.081, 9.179], [-9.783, -8.428, 9.485], [-6.779, -5.722, 9.494], [-5.735, -8.427, 9.502], [-7.821, -3.013, 9.496], [-4.806, -0.294, 9.497], [-3.765, -3.01, 9.501], [-8.742, -11.148, 9.486], [-0.767, -0.3, 9.493], [-9.724, -9.962, 11.043], [-6.705, -7.234, 11.041], [-5.663, -9.949, 11.056], [-7.756, -4.54, 11.079], [-4.71, -1.809, 11.052], [-3.676, -4.55, 11.047], [-1.73, 0.882, 11.051], [-5.755, 0.887, 11.073], [-6.646, -11.883, 11.355], [-8.731, -6.466, 11.397], [-7.717, -9.183, 11.359], [-4.677, -6.465, 11.417], [-6.735, -1.051, 11.394], [-5.745, -3.786, 11.365], [-3.76, 1.664, 11.381], [-2.665, -1.036, 11.428], [-11.687, -10.724, 12.94], [-8.687, -8.038, 12.857], [-7.648, -10.65, 12.852], [-4.595, -7.995, 13.03], [-6.667, -2.629, 12.886], [-5.679, -5.242, 12.952], [-3.594, 0.168, 12.989], [-2.527, -2.58, 13.005], [-9.76, -9.922, 13.242], [-6.634, -7.311, 13.187], [-5.616, -9.897, 13.218], [-7.682, -4.527, 13.313], [-4.626, -1.924, 13.135], [-3.63, -4.436, 13.206], [-1.607, 1.037, 13.22], [-5.578, 0.867, 13.293], [-16.739, -18.917, 15.407], [-15.334, -16.325, 15.627], [-14.11, -13.574, 15.383], [-12.647, -10.912, 15.519], [-18.13, -21.88, 15.544], [-19.34, -17.55, 15.61], [-17.864, -14.943, 15.453], [-16.589, -12.103, 15.661], [-15.175, -9.536, 15.422], [-20.54, -20.24, 15.504], [-17.324, -16.958, 15.679], [-15.99, -14.275, 15.374], [-14.629, -11.563, 15.703], [-13.165, -8.903, 15.5], [-18.65, -19.616, 14.938], [-14.765, -18.296, 15.508], [-13.424, -15.578, 15.707], [-12.087, -12.88, 15.495], [-10.562, -10.199, 15.47], [-16.174, -20.989, 15.61], [-18.718, -19.676, 17.796], [-17.343, -16.973, 17.714], [-15.965, -14.252, 17.699], [-14.576, -11.529, 17.71], [-13.191, -8.839, 17.655], [-16.189, -21.029, 17.675], [-14.797, -18.318, 17.684], [-13.42, -15.598, 17.715], [-12.049, -12.878, 17.685], [-10.612, -10.179, 17.66], [-16.772, -19.004, 17.631], [-15.379, -16.284, 17.712], [-14.009, -13.568, 17.652], [-12.6, -10.858, 17.652], [-18.141, -21.704, 17.646], [-19.303, -17.65, 17.692], [-17.918, -14.93, 17.639], [-16.548, -12.215, 17.701], [-15.155, -9.498, 17.627], [-20.67, -20.356, 17.632], [-16.761, -18.996, 19.812], [-15.377, -16.284, 19.812], [-13.993, -13.572, 19.812], [-12.609, -10.86, 19.812], [-18.144, -21.708, 19.812], [-19.305, -17.64, 19.812], [-17.922, -14.928, 19.812], [-16.538, -12.216, 19.812], [-15.154, -9.504, 19.812], [-20.689, -20.352, 19.812], [-17.341, -16.962, 19.812], [-15.957, -14.25, 19.812], [-14.574, -11.538, 19.812], [-13.19, -8.826, 19.812], [-18.725, -19.674, 19.812], [-14.796, -18.318, 19.812], [-13.413, -15.606, 19.812], [-12.029, -12.894, 19.812], [-10.645, -10.182, 19.812], [-16.18, -21.03, 19.812], [-18.725, -19.674, 21.925], [-17.341, -16.962, 21.925], [-15.957, -14.25, 21.925], [-14.574, -11.538, 21.925], [-13.19, -8.826, 21.925], [-16.18, -21.03, 21.925], [-14.796, -18.318, 21.925], [-13.413, -15.606, 21.925], [-12.029, -12.894, 21.925], [-10.645, -10.182, 21.925], [-16.761, -18.996, 21.925], [-15.377, -16.284, 21.925], [-13.993, -13.572, 21.925], [-12.609, -10.86, 21.925], [-18.144, -21.708, 21.925], [-19.305, -17.64, 21.925], [-17.922, -14.928, 21.925], [-16.538, -12.216, 21.925], [-15.154, -9.504, 21.925], [-20.689, -20.352, 21.925]]}, "structure_relaxed_by_DFT": {"cell_angstrom": [[-5.089, 2.712, 0.0], [-6.919, -13.56, 0.0], [0.0, 0.0, 27.425]], "elements": ["C", "C", "C", "C", "C", "C", "C", "C", "Mo", "Mo", "Mo", "Mo", "Mo", "Mo", "Mo", "Mo", "C", "C", "C", "C", "C", "C", "C", "C", "Mo", "Mo", "Mo", "Mo", "Mo", "Mo", "Mo", "Mo", "C", "C", "C", "C", "C", "C", "C", "C", "Mo", "Mo", "Mo", "Mo", "Mo", "Mo", "Mo", "Mo", "C", "C", "C", "C", "C", "C", "C", "C", "Mo", "Mo", "Mo", "Mo", "Mo", "Mo", "Mo", "Mo", "C", "C", "C", "C", "C", "C", "C", "C", "Mo", "Mo", "Mo", "Mo", "Mo", "Mo", "Mo", "Mo", "Ti", "Ti", "Ti", "Ti", "Ti", "Ti", "Ti", "Ti", "Ti", "Ti", "N", "N", "N", "N", "N", "N", "N", "N", "N", "N", "Ti", "Ti", "Ti", "Ti", "Ti", "Ti", "Ti", "Ti", "Ti", "Ti", "N", "N", "N", "N", "N", "N", "N", "N", "N", "N", "Ti", "Ti", "Ti", "Ti", "Ti", "Ti", "Ti", "Ti", "Ti", "Ti", "N", "N", "N", "N", "N", "N", "N", "N", "N", "N", "Ti", "Ti", "Ti", "Ti", "Ti", "Ti", "Ti", "Ti", "Ti", "Ti", "N", "N", "N", "N", "N", "N", "N", "N", "N", "N"], "positions_angstrom": [[-11.004, -10.462, 5.5], [-8.002, -7.75, 5.5], [-6.959, -10.462, 5.5], [-3.956, -7.75, 5.5], [-6.044, -2.326, 5.5], [-5.0, -5.038, 5.5], [-3.042, 0.386, 5.5], [-1.998, -2.326, 5.5], [-8.837, -9.628, 5.746], [-5.834, -6.916, 5.746], [-9.88, -6.916, 5.746], [-6.878, -4.204, 5.746], [-3.876, -1.492, 5.746], [-2.832, -4.204, 5.746], [-7.793, -12.341, 5.746], [-4.92, 1.22, 5.746], [-9.83, -8.454, 7.317], [-6.828, -5.742, 7.317], [-5.784, -8.454, 7.317], [-7.872, -3.03, 7.317], [-4.869, -0.317, 7.317], [-3.826, -3.03, 7.317], [-8.786, -11.166, 7.317], [-0.824, -0.317, 7.317], [-10.831, -10.396, 7.6], [-7.828, -7.683, 7.6], [-6.785, -10.396, 7.6], [-8.872, -4.971, 7.6], [-5.87, -2.259, 7.6], [-4.826, -4.971, 7.6], [-2.868, 0.453, 7.6], [-1.824, -2.259, 7.6], [-6.726, -11.929, 9.179], [-8.813, -6.505, 9.179], [-7.77, -9.217, 9.179], [-4.767, -6.505, 9.179], [-6.855, -1.081, 9.179], [-5.811, -3.793, 9.179], [-3.852, 1.631, 9.179], [-2.809, -1.081, 9.179], [-9.786, -8.432, 9.485], [-6.786, -5.72, 9.491], [-5.737, -8.426, 9.494], [-7.825, -3.016, 9.494], [-4.808, -0.302, 9.492], [-3.763, -3.015, 9.497], [-8.739, -11.147, 9.482], [-0.768, -0.304, 9.488], [-9.736, -9.97, 11.043], [-6.736, -7.239, 11.049], [-5.684, -9.962, 11.055], [-7.782, -4.545, 11.066], [-4.725, -1.827, 11.049], [-3.694, -4.562, 11.051], [-1.744, 0.878, 11.043], [-5.773, 0.865, 11.06], [-6.665, -11.89, 11.35], [-8.762, -6.483, 11.384], [-7.74, -9.192, 11.356], [-4.722, -6.464, 11.411], [-6.737, -1.079, 11.402], [-5.756, -3.788, 11.358], [-3.778, 1.651, 11.36], [-2.681, -1.052, 11.408], [-11.755, -10.74, 12.889], [-8.725, -8.069, 12.901], [-7.654, -10.661, 12.872], [-4.676, -7.992, 13.017], [-6.644, -2.684, 13.018], [-5.709, -5.228, 12.996], [-3.625, 0.156, 12.967], [-2.517, -2.584, 12.986], [-9.804, -9.948, 13.208], [-6.716, -7.324, 13.173], [-5.639, -9.909, 13.193], [-7.749, -4.542, 13.236], [-4.609, -1.953, 13.14], [-3.662, -4.443, 13.162], [-1.656, 1.019, 13.183], [-5.603, 0.862, 13.253], [-16.787, -18.782, 15.301], [-15.394, -16.211, 15.6], [-14.177, -13.452, 15.298], [-12.65, -10.83, 15.429], [-18.274, -21.775, 15.504], [-19.322, -17.359, 15.576], [-17.908, -14.76, 15.034], [-16.66, -11.969, 15.589], [-15.199, -9.426, 15.418], [-20.626, -19.95, 15.348], [-17.362, -16.785, 15.654], [-16.051, -14.115, 15.283], [-14.678, -11.452, 15.66], [-13.235, -8.819, 15.481], [-18.719, -19.459, 15.212], [-14.789, -18.132, 15.466], [-13.492, -15.45, 15.673], [-12.127, -12.77, 15.469], [-10.605, -10.071, 15.456], [-16.255, -20.804, 15.536], [-18.764, -19.522, 17.552], [-17.386, -16.811, 17.646], [-16.017, -14.111, 17.624], [-14.612, -11.409, 17.63], [-13.242, -8.724, 17.575], [-16.252, -20.866, 17.599], [-14.828, -18.168, 17.608], [-13.462, -15.477, 17.64], [-12.102, -12.751, 17.602], [-10.643, -10.044, 17.581], [-16.805, -18.845, 17.592], [-15.429, -16.135, 17.659], [-14.059, -13.44, 17.612], [-12.644, -10.728, 17.598], [-18.191, -21.569, 17.595], [-19.353, -17.502, 17.638], [-17.963, -14.78, 17.631], [-16.595, -12.086, 17.652], [-15.202, -9.373, 17.581], [-20.719, -20.206, 17.556], [-16.806, -18.858, 19.751], [-15.422, -16.146, 19.751], [-14.038, -13.434, 19.751], [-12.654, -10.722, 19.751], [-18.189, -21.57, 19.751], [-19.35, -17.502, 19.751], [-17.966, -14.79, 19.751], [-16.583, -12.078, 19.751], [-15.199, -9.366, 19.751], [-20.734, -20.214, 19.751], [-17.386, -16.824, 19.751], [-16.002, -14.112, 19.751], [-14.618, -11.4, 19.751], [-13.235, -8.688, 19.751], [-18.77, -19.536, 19.751], [-14.841, -18.18, 19.751], [-13.458, -15.468, 19.751], [-12.074, -12.756, 19.751], [-10.69, -10.044, 19.751], [-16.225, -20.892, 19.751], [-18.77, -19.536, 21.863], [-17.386, -16.824, 21.863], [-16.002, -14.112, 21.863], [-14.618, -11.4, 21.863], [-13.235, -8.688, 21.863], [-16.225, -20.892, 21.863], [-14.841, -18.18, 21.863], [-13.458, -15.468, 21.863], [-12.074, -12.756, 21.863], [-10.69, -10.044, 21.863], [-16.806, -18.858, 21.863], [-15.422, -16.146, 21.863], [-14.038, -13.434, 21.863], [-12.654, -10.722, 21.863], [-18.189, -21.57, 21.863], [-19.35, -17.502, 21.863], [-17.966, -14.79, 21.863], [-16.583, -12.078, 21.863], [-15.199, -9.366, 21.863], [-20.734, -20.214, 21.863]]}, "run_times": ["search of a film's placings with PET-MAD (160 atoms): 168 s on 16 vCPUs (Intel Xeon).", "r²SCAN+rVV10 relaxation of a slab, 5 runs (80 to 160 atoms): 59 to 1,304 s each on 16 vCPUs (AMD EPYC, Intel Xeon)."]}